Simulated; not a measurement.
{"formula": "GdBN2", "space_group": "R-3c", "property": "relaxed structure and formation energy", "method": {"name": "r²SCAN", "program": "dft", "known_error": "On compounds other than oxides and halides in our tests, it missed measured formation enthalpies by 0.06 eV per atom and volumes by 1.6% on average. Its competing phases and elements may have used any of our builds. Put on one zero, their energies agreed within 0.13 meV per atom in nine of ten, but about one magnetic run in fifty ended in another state."}, "notes": ["A learned potential took the relaxation's first steps, and DFT finished it. No distortion of lower symmetry was looked for, except any that an order of spins or orbitals brings, so the crystal may be unstable against one.", "The hull is built from a list of measured and predicted phases of these elements, in the same method. Most of those were relaxed by a learned potential and then loosely by DFT, which in a few left the potential's cell as it was.", "A label such as N1 counts that element's sites, in the structure's order.", "The relaxed crystal is itself among the listed phases, one from the Materials Project.", "The gap in r²SCAN is typically 20 to 30% too narrow, by our tests.", "r²SCAN can choose the wrong magnetic order, or give one to a crystal that really has none."], "caution": "Some of these results are doubtful; see the notes after them.", "structure": {"cell": {"a": 11.897, "c": 6.74}, "sites": [["Gd", "18e", 0.4539, 0, 0.25], ["B", "18e", 0.1212, 0, 0.25], ["N", "18e", 0.2442, 0, 0.25], ["N", "18e", 0.8754, 0, 0.25]], "relaxed_in": "r²SCAN", "before_relaxation": {"source": "a calculated one from the Materials Project", "space_group": "R-3c", "cell": {"a": 11.908, "c": 6.74}, "sites": [["Gd", "18e", 0.4538, 0, 0.25], ["B", "18e", 0.1212, 0, 0.25], ["N", "18e", 0.2442, 0, 0.25], ["N", "18e", 0.8754, 0, 0.25]]}}, "values": {"formation_energy_eV_per_atom": -1.588, "energy_above_hull_meV_per_atom": 0, "cohesive_energy_eV_per_atom": 6.54, "band_gap_eV": 2.71, "gap_is_direct": true, "least_direct_gap_eV": 2.71, "density_g_per_cm3": 7.09, "volume_Å3_per_atom": 11.48, "magnetic_order": "antiferromagnetic", "kind_of_order_is_decided_in_this_method": false, "net_moment_μB_per_formula_unit": 0.0, "dimensions_of_bonding": 3, "is_polar": false, "nearest_neighbours_Å": {"B–N": 1.46, "Gd–N": 2.43}, "neighbours": {"Gd": "7 N at 2.43 to 2.59 Å, 4 B (2 at 2.77 and 2 at 3.14 Å) and 8 Gd (2 at 3.35, 2 at 3.54 and 4 at 3.65 Å) [2 more N at 3.37 Å]", "B": "3 N at 1.46 Å", "N1": "1 B at 1.46 Å and 5 Gd (2 at 2.47, 1 at 2.49 and 2 at 2.59 Å)", "N2": "2 B at 1.46 Å (117° apart) and 2 Gd at 2.43 Å"}, "lowest_mixture_of_other_formulas": [{"formula": "BN", "space_group": "P6_3/mmc", "share_of_atoms": 0.5, "formation_energy_eV_per_atom": -1.379, "structure_is_from": "the Materials Project"}, {"formula": "GdN", "space_group": "Fm-3m", "share_of_atoms": 0.5, "formation_energy_eV_per_atom": -1.779, "structure_is_from": "the Materials Project"}], "energy_above_that_mixture_meV_per_atom": -9}, "measured": ["Measured: density 7.06 g/cm³ (rhombohedral, X-ray density, X-ray diffraction)."], "notes_on_the_results": {"notes": ["Through its 7 N, Gd shares faces with 2 Gd, edges with 6 Gd and 2 B, and corners with 4 Gd and 5 B. Through its 3 N, B shares edges with 2 Gd, and corners with 5 Gd and 2 B (B–N–B 117°).", "The formation energy is relative to ferromagnetic hcp Gd, α-rhombohedral B and N₂ molecules.", "Learned potentials relaxed some other structures of this formula and put them higher, and DFT didn't calculate them, so one may still be lower. The nearest is in space group P-1, and is estimated to lie about 25 meV per atom higher.", "The magnetic order is undecided, since the lowest states are too close to rank with confidence.", "The gap depends on the order: in r²SCAN and on the same k-points, another state, with a net moment of 2.3 μB per formula unit, has a gap that is 0.11 eV narrower.", "The band gap is direct, at Γ."]}, "run_times": {"relaxation_and_ground_state": ["The learned potential PET-OMat, first guess at the structure, which DFT may not use (24 atoms): 12 s on 4 vCPUs (AMD EPYC).", "r²SCAN single point, 8 runs (spin-polarised): from 9 s (24 atoms, 32 k-points, light settings) to 69 s (24 atoms, 6×6×6 k-mesh) on 4 vCPUs, summing to 3.7 min.", "r²SCAN single point, 3 runs (spin-polarised): from 20 s to 51 s (both of those: 24 atoms, 6×6×6 k-mesh) on 16 vCPUs (AMD EPYC), summing to 95 s.", "r²SCAN relaxation (24 atoms, 32 k-points, spin-polarised, 7 steps): 50 s on 4 vCPUs (Intel Xeon Platinum 8488C).", "r²SCAN single point, 6 runs (24 atoms, 32 k-points, spin-polarised, light settings): 41 to 53 s each on 4 vCPUs (Intel Xeon), summing to 4.8 min.", "r²SCAN single point, 3 runs (spin-polarised, light settings): from 14 s (24 atoms, 32 k-points) to 33 s (48 atoms, 16 k-points) on 16 vCPUs (Intel Xeon), summing to 67 s.", "r²SCAN single point with band energies, 3 runs (24 atoms, 6×6×6 k-mesh, spin-polarised): from 49 s (bands at 9 k-points) to 64 s (bands at 19 k-points) on 16 vCPUs (AMD EPYC), summing to 2.9 min.", "Together these used 2.1 vCPU-hours."]}}